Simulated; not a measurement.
{"formula": "Ni4Ge3Si", "space_group": "Pm", "property": "electric field gradients and quadrupole couplings", "method": {"name": "r²SCAN", "program": "our DFT code", "known_error": "In our tests on 74 crystals, 83 quadrupole couplings of various elements lay typically 10% from the measured ones, and within 25% four times in five, though small ones can be far off."}, "notes": ["The gradients are for atoms at rest. Vzz is the tensor's principal value of largest size. A coupling is the size of eQVzz/h, for the isotope's tabulated quadrupole moment Q (Stone, IAEA, INDC(NDS)-0833, 2021). A site's number counts its element's sites in the structure's order.", "The gradient at Ni1, Ni2, Ni3 and Ni4 is less sure than the known error says. In our repeats of gradients over 0.3 × 10²¹ V/m² that passed our other checks, our DFT code's and VASP's sizes differed by over a quarter at 17 of 48 sites of Ni and 12 of 44 of Ir, against 4% of all others."], "caution": "Some of these results are doubtful; see the notes after them.", "values": {"sites": {"Ni1": {"Vzz_1e21_V_per_m2": -1.69, "asymmetry": 0.47, "isotope": "61Ni", "quadrupole_coupling_size_MHz": 6.64, "highest_NQR_line_MHz": 3.44}, "Ni2": {"Vzz_1e21_V_per_m2": -1.36, "asymmetry": 0.31, "isotope": "61Ni", "quadrupole_coupling_size_MHz": 5.34, "highest_NQR_line_MHz": 2.71}, "Ni3": {"Vzz_1e21_V_per_m2": -1.7, "asymmetry": 0.06, "isotope": "61Ni", "quadrupole_coupling_size_MHz": 6.66, "highest_NQR_line_MHz": 3.33}, "Ni4": {"Vzz_1e21_V_per_m2": 1.0, "asymmetry": 0.74, "isotope": "61Ni", "quadrupole_coupling_size_MHz": 3.9, "highest_NQR_line_MHz": 2.12}, "Ge1": {"Vzz_1e21_V_per_m2": 5.97, "asymmetry": 0.93, "Vzz_axis": "at 88° to its shortest bond (to Ni)", "isotope": "73Ge", "quadrupole_coupling_size_MHz": 28.3, "highest_NQR_line_MHz": 4.37}, "Ge2": {"Vzz_1e21_V_per_m2": -5.64, "asymmetry": 0.8, "Vzz_axis": "towards a neighbouring Ni", "isotope": "73Ge", "quadrupole_coupling_size_MHz": 26.7, "highest_NQR_line_MHz": 4.21}, "Ge3": {"Vzz_1e21_V_per_m2": -6.48, "asymmetry": 0.95, "Vzz_axis": "towards a neighbouring Ni", "isotope": "73Ge", "quadrupole_coupling_size_MHz": 30.7, "highest_NQR_line_MHz": 4.72}, "Si": {"Vzz_1e21_V_per_m2": 2.44, "asymmetry": 0.95}}}, "structure": {"cell": {"a": 5.279, "b": 3.407, "c": 5.758, "beta": 90.02}, "sites": [["Ni", "1a", 0, 0, 0], ["Ni", "1a", 0.4822, 0, 0.1147], ["Ni", "1b", 0.0057, 0.5, 0.6059], ["Ni", "1b", 0.4982, 0.5, 0.4858], ["Ge", "1a", 0.3107, 0, 0.7153], ["Ge", "1a", 0.811, 0, 0.3833], ["Ge", "1b", 0.6883, 0.5, 0.8887], ["Si", "1b", 0.1854, 0.5, 0.2183]], "relaxed_in": "r²SCAN", "starting_structure": "a calculated one from the Open Quantum Materials Database"}, "ground_state": {"method": "r²SCAN", "program": "our DFT code", "energy_above_hull_meV_per_atom": 21, "magnetic_order": "none"}, "notes_on_the_results": {"notes": ["By Löwdin's projections, Ge1's p orbital along the axis of Vzz holds 0.91 electrons, and the two across it 1.00 each on average; Ge2's p orbital along the axis of Vzz holds 1.04 electrons, and the two across it 0.95 each on average; Ge3's p orbital along the axis of Vzz holds 1.05 electrons, and the two across it 0.93 each on average. These counts move charge from anions to cations, so they compare only between sites with like neighbours, and to about 0.03 electron. In our tests an imbalance of under 0.2 electron followed the gradient poorly.", "At Ni1, Ni2, Ni3, Ni4 and Si, a coarser mesh of k-points may change the gradient by up to a quarter, or by 0.04 × 10²¹ V/m² where it is small.", "Where the asymmetry is near 1, Vzz's sign and axis say little."]}, "run_times": {"this_property": ["Our DFT code, r²SCAN single point with electric field gradients, 2 runs (8 atoms): 45 s (1,764 k-points) and 63 s (3,740 k-points) on 16 vCPUs (AMD EPYC).", "Our DFT code, r²SCAN single point (8 atoms, 840 k-points): 25 s on 16 vCPUs (AMD EPYC).", "Together these used 35 vCPU-minutes."]}}